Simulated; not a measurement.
{"formula": "Ba7Sr2", "space_group": "P-31m", "property": "Bader charges", "method": {"name": "r²SCAN, with Bader's analysis of the density", "program": "our DFT code", "known_error": "In our tests on over 100 crystals, our DFT code's and VASP's mean charges of an element differed by 0.01 e in the median, and by about 0.3 e at most, in perchlorates, where our DFT code's match a calculation with all the electrons."}, "notes": ["Sites are numbered by element in the order of the structure's list, and are given only where an element's atoms differ by 0.05 e or more.", "A Bader charge is not an oxidation state: in a salt it's usually smaller, and in an alloy it also counts how the atoms share the space.", "Our own script averages the atoms' charges, and gives any maximum of the density on a bond between two like atoms of a non-metal or metalloid to those atoms.", "Electrons between the atoms, as in an electride, count as an atom's unless the density has a maximum there."], "caution": "The crystal's structure or ground state is in some doubt; see the notes after the results.", "structure": {"cell": {"a": 7.909, "c": 10.976}, "sites": [["Ba", "1a", 0, 0, 0], ["Ba", "6k", 0.3373, 0, 0.3287], ["Sr", "2c", "1/3", "2/3", 0]], "relaxed_in": "r²SCAN", "starting_structure": "a calculated one from the Alexandria database"}, "values": {"mean_charges_e": {"Ba": 0.15, "Sr": -0.46}, "charges_of_unlike_sites_e": {"Ba1": 0.21, "Ba2": 0.14}, "mean_basin_volumes_Å3": {"Ba": 63.4, "Sr": 73.9}, "electrons_outside_the_atoms_per_formula_unit": 0.12}, "ground_state": {"method": "r²SCAN", "program": "our DFT code", "energy_above_hull_meV_per_atom": 13, "magnetic_order": "antiferromagnetic", "kind_of_order_is_decided_in_this_method": false}, "notes_on_the_results": {"notes": ["The density has maxima away from the nuclei, whose 0.12 electrons per formula unit belong to no atom.", "The remaining notes are on the crystal's structure and ground state.", "The magnetic order is undecided, since the lowest states are too close to rank with confidence. Only some starts reach its moments, and DFT often gives such a metal moments that the real one lacks, so this one's may not be real."]}, "run_times": {"this_property": ["Our DFT code, r²SCAN single point with Bader charges, 2 runs (18 atoms, 96 k-points, spin-polarised): 4.0 to 9.4 min each on 16 vCPUs (AMD EPYC)."]}}